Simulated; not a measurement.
{"formula": "EuCdGeSe4", "space_group": "Ama2", "property": "relaxed structure and ground state", "method": {"name": "r²SCANh", "program": "our DFT code", "in_general": "The crystal is relaxed with density functional theory in our DFT code, a plane-wave PAW code, using r²SCANh, a hybrid of r²SCAN with a tenth of exact exchange, with spin. DFT starts from a learned potential's guess (PET-MAD or PET-OMat) where that lies near the starting structure, and from the starting structure too where the guess goes far. A few collinear magnetic orders are tried wherever a moment survives, and the relaxation keeps the starting symmetry unless such an order lowers it. All this is at 0 K, for perfectly ordered crystals, without zero-point energy, spin–orbit coupling, a Hubbard U or long-range dispersion forces. Here r²SCAN relaxes each crystal first and searches its magnetic orders. r²SCANh then relaxes it again on a coarser k-mesh, and its energy is corrected to the usual mesh by the change that r²SCAN shows between the two. That leaves an error of about 2 meV per atom in an insulator, and up to 20 in a metal. Where both functionals give a crystal no moments and a gap of over 0.15 eV, and r²SCAN shows that the coarser mesh displaces its structure, that is corrected in the same way.", "caveats": ["With divalent europium a hybrid's gap can depend on the code. In HSE06, on the same structures of 18 such crystals, VASP's gap was 6 to about 75% narrower than that of our DFT code, with a median of 13%. The difference was mostly about 0.2 eV, so it matters most in narrow gaps. Our DFT code is probably nearer to HSE06's own result, since its all-electron and PAW gaps agreed within 3% in three such crystals, though no independent code has confirmed that."]}, "notes": ["Eu's 4f electrons are in the valence. Functionals often place such levels poorly, and we haven't tested r²SCANh on them."], "structure": {"cell": {"a": 10.805, "b": 10.701, "c": 6.707}, "sites": [["Eu", "4a", 0, 0, 0], ["Cd", "4b", 0.25, 0.1644, 0.439], ["Ge", "4b", 0.25, 0.2801, 0.9889], ["Se", "4b", 0.25, 0.0896, 0.8057], ["Se", "4b", 0.25, 0.4364, 0.7469], ["Se", "8c", 0.0756, 0.2684, 0.2023]], "relaxed_in": "r²SCANh", "starting_structure": "a measured one from the Crystallography Open Database", "before_relaxation": {"space_group": "Ama2", "cell": {"a": 10.752, "b": 10.627, "c": 6.674}, "sites": [["Eu", "4a", 0, 0, 0], ["Cd", "4b", 0.25, 0.1682, 0.4393], ["Ge", "4b", 0.25, 0.2798, 0.9868], ["Se", "4b", 0.25, 0.0885, 0.8016], ["Se", "4b", 0.25, 0.4365, 0.7431], ["Se", "8c", 0.0749, 0.2696, 0.2008]]}}, "values": {"volume_Å3_per_atom": 27.69, "density_g_per_cm3": 5.59, "formation_energy_eV_per_atom": -1.075, "band_gap_eV": 1.1, "least_direct_gap_eV": 1.1, "magnetic_order": "antiferromagnetic", "net_spin_moment_μB_per_formula_unit": 0.0, "largest_atomic_spin_moment_μB": 6.93}, "measured": ["The calculation began from the structure of COD 7701945 (Xing et al., Dalton Transactions, 2019, doi:10.1039/C9DT03755A)."], "notes_on_the_results": {"notes": ["Relaxed EuCdGeSe₄: space group Ama2, 14 atoms in the primitive cell, 27.69 Å³ per atom, 5.59 g/cm³", "Neighbours: Eu has 8 Se at 3.15 to 3.29 Å. Cd has 4 Se (1 at 2.59, 2 at 2.70 and 1 at 2.76 Å) [CdSe₄, with angles of 88, 95, 100 and 133°]. Ge has 4 Se (1 at 2.33, 2 at 2.37 and 1 at 2.38 Å) [GeSe₄ tetrahedron, angles 105 to 117°]. Se1 has 1 Ge at 2.38 Å, 1 Cd at 2.59 Å (Ge–Se–Cd 103°) and 2 Eu at 3.15 Å. Se2 has 1 Ge at 2.33 Å, 1 Cd at 2.76 Å (Ge–Se–Cd 108°) and 2 Eu at 3.24 Å. Se3 has 1 Ge at 2.37 Å, 1 Cd at 2.70 Å (Ge–Se–Cd 80°) and 2 Eu at 3.28 and 3.29 Å. The shortest Cd–Ge distance is 3.26 Å.", "Formation energy: −1.075 eV per atom, from distorted bcc Eu (space group Cmme, antiferromagnetic in the lowest state that our search found in r²SCANh), hcp Cd (space group P6_3/mmc), Ge (space group Fd-3m) and trigonal Se (space group P3_121).", "Magnetism: antiferromagnetic, with no net moment. Spins are opposed in half of the Eu–Eu pairs at 5.40 Å and in all at 6.31 Å. The spins form (120) layers 2.4 Å apart, two up and two down. The pairs that Se bridges at over 140° are Eu–Se–Eu at 6.31 Å (148°), all opposed. The moments within atomic spheres, whose radii are about 0.4 of each atom's shortest bond and so grow with it, are Eu ±6.93 μB. r²SCAN searched the magnetic orders from nine collinear starts, and its best with opposed spins was then relaxed in r²SCANh, as were parallel spins. In r²SCANh it lies 0.9 meV per Eu below them, which is too little to rank them. In r²SCAN itself, the best order with opposed spins lies 1.8 meV per Eu below parallel spins.", "r²SCAN had relaxed the crystal to 27.53 Å³ per atom.", "Band gap (r²SCANh): 1.10 eV, direct. That is in the zone of the magnetic cell, which is twice as large as the crystal's primitive cell and folds its bands. On this structure r²SCAN's gap is 0.23 eV, and direct."]}, "run_times": {"this_calculation": ["The learned potential PET-OMat, first guess at the structure, which DFT may not use (14 atoms): 11 s on 4 vCPUs (AMD EPYC).", "Our DFT code, r²SCAN single point, 7 runs (spin-polarised): from 18 s (14 atoms, 32 k-points, light settings) to 47 s (28 atoms, 2×2×2 k-mesh) on 4 vCPUs, summing to 3.5 min.", "Our DFT code, r²SCAN single point, 12 runs (spin-polarised): from 11 s (28 atoms, 16 k-points, light settings) to 71 s (28 atoms, 48 k-points) on 16 vCPUs, summing to 5.8 min.", "Our DFT code, r²SCAN relaxation (14 atoms, 108 k-points, spin-polarised, 5 steps): 32 s on 16 vCPUs (AMD EPYC).", "Our DFT code, r²SCANh single point, 2 runs (28 atoms, spin-polarised): 64 s (2×2×2 k-mesh) and 64 s (9 k-points) on 32 vCPUs.", "Our DFT code, r²SCANh single point (14 atoms, 16 k-points, spin-polarised): 63 s on 16 vCPUs (AMD EPYC).", "Our DFT code, PBEsol+U single point, 2 runs (spin-polarised): 11 s (14 atoms, 12 k-points) and 25 s (28 atoms, 9 k-points) on 4 vCPUs (AMD EPYC).", "Our DFT code, r²SCANh single point (28 atoms, 2×2×2 k-mesh, spin-polarised): 6.5 min on 32 vCPUs (AMD EPYC).", "Our DFT code, r²SCANh single point (14 atoms, 16 k-points, spin-polarised): 3.9 min on 16 vCPUs (Intel Xeon).", "Our DFT code, r²SCANh relaxation (28 atoms, 2×2×2 k-mesh, spin-polarised, 4 steps): 2.2 min on 32 vCPUs (Intel Xeon).", "Our DFT code, r²SCANh relaxation (14 atoms, 16 k-points, spin-polarised, 4 steps): 3.1 min on 16 vCPUs (AMD EPYC).", "Our DFT code, r²SCAN single point with band energies, 2 runs (28 atoms, 48 k-points, spin-polarised): 54 s (bands at 5 k-points) and 2.0 min (bands at 71 k-points) on 16 vCPUs.", "Our DFT code, r²SCANh single point with band energies (28 atoms, 9 k-points, bands at 1 k-point, spin-polarised): 2.0 min on 32 vCPUs (Intel Xeon).", "Together these used 12 vCPU-hours."]}}